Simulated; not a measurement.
{"material": "amorphous Zr₀.₈Ga₀.₂O₁.₉ on GaN", "family": "amorphous insulators on GaN and silicon carbide", "design": {"channel": "GaN", "host": "Zr", "guest": "Ga", "share": 0.2, "nitrogen": 0}, "what": "one periodic stack of amorphous Zr₀.₈Ga₀.₂O₁.₉ and GaN(0001), with two interfaces", "formula": "Ga128Zr32H18N120O85", "method": "Quenched from the melt with the learned potential PET-MAD, and partly relaxed in r²SCAN with the channel's inner planes held. The barriers use this stack's line-up, HSE06 edges for the channel, and dielectric-dependent PBE0 edges for the vibrating glass. The channel is two mirrored halves, whose backs are capped with hydrogen and face each other across a gap.", "check_against_measurements": {"summary": "Barriers for holes were compared with 18 photoemission values from three groups, mostly of simple oxides on GaN. A change of insulator within one group's values was 0.63 eV off, against 1.03 eV for predicting no change, but among the metal oxides alone it was hardly better than predicting no change. Barriers for electrons failed the same check (1.6 eV off, no better than no change), and oxynitrides, the interface's own dipole and the other properties are unchecked.", "properties": {"barrier for holes": {"bar": "missed, with an error in a change of 0.63 eV, where 0.5 was allowed and predicting no change gives 1.03", "least_change_taken_as_resolved": "0.65 eV"}}, "failed": {"barrier for electrons": "an error in a change of 1.63 eV, against a bar of 0.50 and 1.60 for predicting no change"}}, "known_limit": "Against 12 measured cases on GaN and SiC, ten of this method's conduction edges were within about 0.8 eV, as often high as low. MgO's was about 3 eV too low, and that of an oxide of Al and Ti 1.5 eV too high. So a change in the barrier for electrons between insulators was no better than predicting none.", "caveats": ["By our own rule, a cell is partly crystallised if its cations' strongest Bragg peak is over half a perfect crystal's. Glassy ones have 0.15 to 0.4 of it, and some lie between.", "The hybrid's gaps of these glasses can miss those of real films by about 2 eV either way. Silica's is 9.9 eV against a measured 8.9 (Afanas'ev and Stesmans, 2000), and MgO's barriers on GaN are 2.3 eV for holes and 0.1 for electrons, against a measured 1.2 and 2.8 (Supardan and colleagues, 2019)."], "against_photoemission": "This very pair wasn't compared. In the check's ZrO₂ on GaN, the insulator's conduction edge over the channel's valence edge is 0.32 eV below one group's measured value, and the barrier for holes is 0.75 eV above one group's measured value. This design may miss by another amount.", "quench_ps": 13.8, "partly_crystallised": false, "strongest_bragg_peak_of_the_cations": 0.246, "barriers_ev": {"electrons": 1.296, "holes": 1.083}, "r2scan_gap_at_one_k_point_ev": 2.215, "largest_force_left_ev_angstrom": 0.139, "structure_from_learned_potential": {"lattice_angstrom": [[9.567, 5.524, 0.0], [-9.567, 5.524, 0.0], [0.0, 0.0, 46.907]], "sites_fractional": [["Ga", 0.9929, 0.5001, 0.5953], ["Ga", 0.1659, 0.8342, 0.5913], ["Ga", 0.0024, 0.005, 0.6004], ["Ga", 0.1663, 0.3376, 0.5984], ["Ga", 0.3328, 0.6685, 0.5968], ["Ga", 0.3309, 0.1637, 0.6002], ["Ga", 0.4991, 0.5021, 0.5986], ["Ga", 0.6679, 0.8342, 0.597], ["Ga", 0.5065, 0.0017, 0.5987], ["Ga", 0.663, 0.3327, 0.6003], ["Ga", 0.8277, 0.6623, 0.6005], ["Ga", 0.8387, 0.1705, 0.5975], ["N", 0.1661, 0.6677, 0.5831], ["N", 0.3365, 0.9994, 0.5844], ["N", 0.17, 0.1711, 0.5851], ["N", 0.3329, 0.5015, 0.5843], ["N", 0.4997, 0.8345, 0.5841], ["N", 0.4963, 0.3323, 0.5857], ["N", 0.6663, 0.6674, 0.5843], ["N", 0.8351, 0.0006, 0.5842], ["N", 0.6698, 0.1707, 0.5849], ["N", 0.8249, 0.4978, 0.584], ["N", 0.9964, 0.8323, 0.5861], ["N", 0.0012, 0.3366, 0.5833], ["Ga", 0.167, 0.6657, 0.5415], ["Ga", 0.3357, 0.0019, 0.5424], ["Ga", 0.1675, 0.1675, 0.5436], ["Ga", 0.3334, 0.4994, 0.5429], ["Ga", 0.5002, 0.8338, 0.5427], ["Ga", 0.4997, 0.3333, 0.5438], ["Ga", 0.6665, 0.6664, 0.5431], ["Ga", 0.8338, 0.0001, 0.543], ["Ga", 0.6677, 0.1682, 0.5433], ["Ga", 0.8308, 0.4993, 0.5429], ["Ga", 0.9969, 0.833, 0.543], ["Ga", 0.0003, 0.3331, 0.5423], ["N", 0.0, 0.5, 0.5291], ["N", 0.1667, 0.8333, 0.5291], ["N", 0.0, 0.0, 0.5291], ["N", 0.1667, 0.3333, 0.5291], ["N", 0.3333, 0.6667, 0.5291], ["N", 0.3333, 0.1667, 0.5291], ["N", 0.5, 0.5, 0.5291], ["N", 0.6667, 0.8333, 0.5291], ["N", 0.5, 0.0, 0.5291], ["N", 0.6667, 0.3333, 0.5291], ["N", 0.8333, 0.6667, 0.5291], ["N", 0.8333, 0.1667, 0.5291], ["Ga", 0.0, 0.5, 0.4874], ["Ga", 0.1667, 0.8333, 0.4874], ["Ga", 0.0, 0.0, 0.4874], ["Ga", 0.1667, 0.3333, 0.4874], ["Ga", 0.3333, 0.6667, 0.4874], ["Ga", 0.3333, 0.1667, 0.4874], ["Ga", 0.5, 0.5, 0.4874], ["Ga", 0.6667, 0.8333, 0.4874], ["Ga", 0.5, 0.0, 0.4874], ["Ga", 0.6667, 0.3333, 0.4874], ["Ga", 0.8333, 0.6667, 0.4874], ["Ga", 0.8333, 0.1667, 0.4874], ["N", 0.1667, 0.6667, 0.4738], ["N", 0.3333, 1.0, 0.4738], ["N", 0.1667, 0.1667, 0.4738], ["N", 0.3333, 0.5, 0.4738], ["N", 0.5, 0.8333, 0.4738], ["N", 0.5, 0.3333, 0.4738], ["N", 0.6667, 0.6667, 0.4738], ["N", 0.8333, 1.0, 0.4738], ["N", 0.6667, 0.1667, 0.4738], ["N", 0.8333, 0.5, 0.4738], ["N", 0.0, 0.8333, 0.4738], ["N", 1.0, 0.3333, 0.4738], ["Ga", 0.1667, 0.6667, 0.432], ["Ga", 0.3333, 1.0, 0.432], ["Ga", 0.1667, 0.1667, 0.432], ["Ga", 0.3333, 0.5, 0.432], ["Ga", 0.5, 0.8333, 0.432], ["Ga", 0.5, 0.3333, 0.432], ["Ga", 0.6667, 0.6667, 0.432], ["Ga", 0.8333, 1.0, 0.432], ["Ga", 0.6667, 0.1667, 0.432], ["Ga", 0.8333, 0.5, 0.432], ["Ga", 0.0, 0.8333, 0.432], ["Ga", 1.0, 0.3333, 0.432], ["N", 0.0, 0.5, 0.4184], ["N", 0.1667, 0.8333, 0.4184], ["N", 0.0, 0.0, 0.4184], ["N", 0.1667, 0.3333, 0.4184], ["N", 0.3333, 0.6667, 0.4184], ["N", 0.3333, 0.1667, 0.4184], ["N", 0.5, 0.5, 0.4184], ["N", 0.6667, 0.8333, 0.4184], ["N", 0.5, 0.0, 0.4184], ["N", 0.6667, 0.3333, 0.4184], ["N", 0.8333, 0.6667, 0.4184], ["N", 0.8333, 0.1667, 0.4184], ["Ga", 0.0, 0.5, 0.3767], ["Ga", 0.1667, 0.8333, 0.3767], ["Ga", 0.0, 0.0, 0.3767], ["Ga", 0.1667, 0.3333, 0.3767], ["Ga", 0.3333, 0.6667, 0.3767], ["Ga", 0.3333, 0.1667, 0.3767], ["Ga", 0.5, 0.5, 0.3767], ["Ga", 0.6667, 0.8333, 0.3767], ["Ga", 0.5, 0.0, 0.3767], ["Ga", 0.6667, 0.3333, 0.3767], ["Ga", 0.8333, 0.6667, 0.3767], ["Ga", 0.8333, 0.1667, 0.3767], ["N", 0.1667, 0.6667, 0.363], ["N", 0.3333, 1.0, 0.363], ["N", 0.1667, 0.1667, 0.363], ["N", 0.3333, 0.5, 0.363], ["N", 0.5, 0.8333, 0.363], ["N", 0.5, 0.3333, 0.363], ["N", 0.6667, 0.6667, 0.363], ["N", 0.8333, 1.0, 0.363], ["N", 0.6667, 0.1667, 0.363], ["N", 0.8333, 0.5, 0.363], ["N", 0.0, 0.8333, 0.363], ["N", 1.0, 0.3333, 0.363], ["H", 0.3333, 1.0, 0.3413], ["H", 0.1667, 0.1667, 0.3413], ["H", 0.3333, 0.5, 0.3413], ["H", 0.5, 0.8333, 0.3413], ["H", 0.6667, 0.6667, 0.3413], ["H", 0.6667, 0.1667, 0.3413], ["H", 0.8333, 0.5, 0.3413], ["H", 0.0, 0.8333, 0.3413], ["H", 1.0, 0.3333, 0.3413], ["Ga", 0.9989, 0.5014, 0.0001], ["Ga", 0.1723, 0.8337, 0.0034], ["Ga", 0.004, 0.0023, 0.0022], ["Ga", 0.1653, 0.3318, 0.0003], ["Ga", 0.3301, 0.6641, 0.001], ["Ga", 0.3366, 0.1704, 0.9984], ["Ga", 0.4996, 0.5021, 0.9999], ["Ga", 0.67, 0.8329, 0.9998], ["Ga", 0.5033, 0.0016, 0.0013], ["Ga", 0.6674, 0.3353, 0.9984], ["Ga", 0.8412, 0.6721, 0.0002], ["Ga", 0.8365, 0.1691, 0.0016], ["N", 0.1655, 0.6642, 0.0151], ["N", 0.3386, 0.0058, 0.014], ["N", 0.1713, 0.1694, 0.014], ["N", 0.3323, 0.499, 0.0138], ["N", 0.5011, 0.8319, 0.0133], ["N", 0.5028, 0.3363, 0.0129], ["N", 0.6701, 0.6662, 0.0134], ["N", 0.8346, 0.0003, 0.014], ["N", 0.6689, 0.1704, 0.0133], ["N", 0.8308, 0.5003, 0.0136], ["N", 0.0052, 0.8366, 0.0149], ["N", 0.0014, 0.3359, 0.0141], ["Ga", 0.1662, 0.6656, 0.0561], ["Ga", 0.3345, 0.0019, 0.0555], ["Ga", 0.1682, 0.1675, 0.0554], ["Ga", 0.3333, 0.4996, 0.0554], ["Ga", 0.5002, 0.8329, 0.0552], ["Ga", 0.5008, 0.3338, 0.0547], ["Ga", 0.6672, 0.6662, 0.055], ["Ga", 0.8331, 0.9996, 0.0556], ["Ga", 0.6671, 0.168, 0.0553], ["Ga", 0.8326, 0.4997, 0.055], ["Ga", 0.0001, 0.8333, 0.0561], ["Ga", 0.0006, 0.3341, 0.0555], ["N", 0.0, 0.5, 0.069], ["N", 0.1667, 0.8333, 0.069], ["N", 0.0, 0.0, 0.069], ["N", 0.1667, 0.3333, 0.069], ["N", 0.3333, 0.6667, 0.069], ["N", 0.3333, 0.1667, 0.069], ["N", 0.5, 0.5, 0.069], ["N", 0.6667, 0.8333, 0.069], ["N", 0.5, 0.0, 0.069], ["N", 0.6667, 0.3333, 0.069], ["N", 0.8333, 0.6667, 0.069], ["N", 0.8333, 0.1667, 0.069], ["Ga", 0.0, 0.5, 0.1107], ["Ga", 0.1667, 0.8333, 0.1107], ["Ga", 0.0, 0.0, 0.1107], ["Ga", 0.1667, 0.3333, 0.1107], ["Ga", 0.3333, 0.6667, 0.1107], ["Ga", 0.3333, 0.1667, 0.1107], ["Ga", 0.5, 0.5, 0.1107], ["Ga", 0.6667, 0.8333, 0.1107], ["Ga", 0.5, 0.0, 0.1107], ["Ga", 0.6667, 0.3333, 0.1107], ["Ga", 0.8333, 0.6667, 0.1107], ["Ga", 0.8333, 0.1667, 0.1107], ["N", 0.1667, 0.6667, 0.1244], ["N", 0.3333, 1.0, 0.1244], ["N", 0.1667, 0.1667, 0.1244], ["N", 0.3333, 0.5, 0.1244], ["N", 0.5, 0.8333, 0.1244], ["N", 0.5, 0.3333, 0.1244], ["N", 0.6667, 0.6667, 0.1244], ["N", 0.8333, 1.0, 0.1244], ["N", 0.6667, 0.1667, 0.1244], ["N", 0.8333, 0.5, 0.1244], ["N", 0.0, 0.8333, 0.1244], ["N", 1.0, 0.3333, 0.1244], ["Ga", 0.1667, 0.6667, 0.1661], ["Ga", 0.3333, 1.0, 0.1661], ["Ga", 0.1667, 0.1667, 0.1661], ["Ga", 0.3333, 0.5, 0.1661], ["Ga", 0.5, 0.8333, 0.1661], ["Ga", 0.5, 0.3333, 0.1661], ["Ga", 0.6667, 0.6667, 0.1661], ["Ga", 0.8333, 1.0, 0.1661], ["Ga", 0.6667, 0.1667, 0.1661], ["Ga", 0.8333, 0.5, 0.1661], ["Ga", 0.0, 0.8333, 0.1661], ["Ga", 1.0, 0.3333, 0.1661], ["N", 0.0, 0.5, 0.1798], ["N", 0.1667, 0.8333, 0.1798], ["N", 0.0, 0.0, 0.1798], ["N", 0.1667, 0.3333, 0.1798], ["N", 0.3333, 0.6667, 0.1798], ["N", 0.3333, 0.1667, 0.1798], ["N", 0.5, 0.5, 0.1798], ["N", 0.6667, 0.8333, 0.1798], ["N", 0.5, 0.0, 0.1798], ["N", 0.6667, 0.3333, 0.1798], ["N", 0.8333, 0.6667, 0.1798], ["N", 0.8333, 0.1667, 0.1798], ["Ga", 0.0, 0.5, 0.2215], ["Ga", 0.1667, 0.8333, 0.2215], ["Ga", 0.0, 0.0, 0.2215], ["Ga", 0.1667, 0.3333, 0.2215], ["Ga", 0.3333, 0.6667, 0.2215], ["Ga", 0.3333, 0.1667, 0.2215], ["Ga", 0.5, 0.5, 0.2215], ["Ga", 0.6667, 0.8333, 0.2215], ["Ga", 0.5, 0.0, 0.2215], ["Ga", 0.6667, 0.3333, 0.2215], ["Ga", 0.8333, 0.6667, 0.2215], ["Ga", 0.8333, 0.1667, 0.2215], ["N", 0.1667, 0.6667, 0.2351], ["N", 0.3333, 1.0, 0.2351], ["N", 0.1667, 0.1667, 0.2351], ["N", 0.3333, 0.5, 0.2351], ["N", 0.5, 0.8333, 0.2351], ["N", 0.5, 0.3333, 0.2351], ["N", 0.6667, 0.6667, 0.2351], ["N", 0.8333, 1.0, 0.2351], ["N", 0.6667, 0.1667, 0.2351], ["N", 0.8333, 0.5, 0.2351], ["N", 0.0, 0.8333, 0.2351], ["N", 1.0, 0.3333, 0.2351], ["H", 0.3333, 1.0, 0.2569], ["H", 0.1667, 0.1667, 0.2569], ["H", 0.3333, 0.5, 0.2569], ["H", 0.5, 0.8333, 0.2569], ["H", 0.6667, 0.6667, 0.2569], ["H", 0.6667, 0.1667, 0.2569], ["H", 0.8333, 0.5, 0.2569], ["H", 0.0, 0.8333, 0.2569], ["H", 1.0, 0.3333, 0.2569], ["O", 0.5483, 0.0221, 0.6375], ["Zr", 0.8832, 0.7747, 0.749], ["O", 0.594, 0.3833, 0.757], ["O", 0.3846, 0.4456, 0.7327], ["O", 0.8349, 0.1594, 0.9622], ["O", 0.375, 0.8598, 0.8646], ["Ga", 0.0383, 0.1768, 0.6561], ["O", 0.8901, 0.6988, 0.9614], ["O", 0.4388, 0.7513, 0.7334], ["O", 0.1389, 0.553, 0.9106], ["Ga", 0.8155, 0.8107, 0.8173], ["Zr", 0.5542, 0.9791, 0.7199], ["O", 0.4856, 0.2286, 0.8979], ["O", 0.9897, 0.2812, 0.7925], ["O", 0.9512, 0.7151, 0.9081], ["Zr", 0.7373, 0.3637, 0.7777], ["Zr", 0.039, 0.0582, 0.7152], ["O", 0.8655, 0.1668, 0.6362], ["Ga", 0.4229, 0.5197, 0.8694], ["O", 0.9411, 0.4897, 0.7966], ["Zr", 0.6186, 0.3428, 0.8531], ["O", 0.4977, 0.2914, 0.6898], ["O", 0.6704, 0.529, 0.9233], ["O", 0.6301, 0.3194, 0.64], ["O", 0.6431, 0.7406, 0.8042], ["O", 0.1717, 0.2362, 0.6895], ["O", 0.6872, 0.696, 0.7441], ["O", 0.0022, 0.862, 0.7161], ["O", 0.7813, 0.4872, 0.6955], ["O", 0.8987, 0.0616, 0.6857], ["Zr", 0.0, 0.4005, 0.8831], ["O", 0.4774, 0.1023, 0.7397], ["O", 0.502, 0.5219, 0.6379], ["O", 0.0573, 0.2359, 0.7393], ["O", 0.3045, 0.5859, 0.6889], ["O", 0.6606, 0.9844, 0.7559], ["O", 0.3982, 0.4723, 0.909], ["Zr", 0.9262, 0.4739, 0.7149], ["O", 0.8282, 0.4261, 0.865], ["Zr", 0.2597, 0.7315, 0.712], ["Zr", 0.691, 0.1494, 0.9327], ["O", 0.5722, 0.5975, 0.6898], ["O", 0.8668, 0.7113, 0.8449], ["O", 0.2552, 0.4711, 0.8523], ["Ga", 0.5237, 0.6407, 0.7257], ["O", 0.0853, 0.6359, 0.6892], ["Zr", 0.1455, 0.3442, 0.8178], ["O", 0.9877, 0.2649, 0.8495], ["O", 0.9108, 0.9589, 0.8452], ["O", 0.8008, 0.0251, 0.8015], ["Zr", 0.7194, 0.0171, 0.6621], ["Zr", 0.8739, 0.1457, 0.7629], ["O", 0.0195, 0.3777, 0.6906], ["Zr", 0.4879, 0.3398, 0.9326], ["Zr", 0.5746, 0.881, 0.8815], ["Zr", 0.1898, 0.3933, 0.715], ["O", 0.6618, 0.3303, 0.9566], ["O", 0.7849, 0.0581, 0.913], ["Zr", 0.4426, 0.2893, 0.7295], ["O", 0.3587, 0.1989, 0.9595], ["Ga", 0.299, 0.0005, 0.7536], ["O", 0.4623, 0.7445, 0.9182], ["O", 0.092, 0.5717, 0.8556], ["Zr", 0.4863, 0.1348, 0.6628], ["Zr", 0.1162, 0.6275, 0.7756], ["O", 0.143, 0.739, 0.8143], ["Zr", 0.0589, 0.867, 0.9395], ["Zr", 0.6586, 0.4945, 0.6647], ["Zr", 0.3563, 0.0205, 0.8795], ["Zr", 0.2392, 0.4812, 0.9329], ["Zr", 0.8519, 0.5216, 0.9341], ["O", 0.0791, 0.2964, 0.9086], ["O", 0.1726, 0.9663, 0.8582], ["O", 0.3209, 0.6588, 0.6364], ["O", 0.5166, 0.0029, 0.9077], ["O", 0.1403, 0.3178, 0.9609], ["O", 0.9691, 0.5011, 0.9621], ["O", 0.3728, 0.9236, 0.6954], ["O", 0.4774, 0.7013, 0.8579], ["O", 0.1472, 0.353, 0.6379], ["O", 0.5881, 0.8543, 0.6886], ["Ga", 0.6186, 0.8807, 0.7902], ["O", 0.7147, 0.4449, 0.8178], ["O", 0.6469, 0.1802, 0.7956], ["O", 0.9296, 0.6026, 0.7502], ["O", 0.3133, 0.0255, 0.7938], ["O", 0.9954, 0.5273, 0.6332], ["O", 0.4762, 0.1368, 0.8434], ["O", 0.6888, 0.0354, 0.8563], ["O", 0.1779, 0.1819, 0.815], ["O", 0.6507, 0.8353, 0.6364], ["O", 0.0129, 0.9883, 0.9099], ["O", 0.8333, 0.3383, 0.9141], ["Zr", 0.9018, 0.8364, 0.8808], ["O", 0.2422, 0.1186, 0.7383], ["Zr", 0.9732, 0.1306, 0.9342], ["O", 0.7914, 0.6294, 0.6383], ["Zr", 0.1273, 0.5169, 0.6576], ["O", 0.4597, 0.8685, 0.8075], ["O", 0.7101, 0.7858, 0.8941], ["O", 0.5293, 0.4492, 0.8586], ["O", 0.3037, 0.6538, 0.9616], ["O", 0.3429, 0.1195, 0.6374], ["Zr", 0.5973, 0.6728, 0.9316], ["Ga", 0.8502, 0.0908, 0.8377], ["Ga", 0.4812, 0.0455, 0.8097], ["O", 0.1394, 0.5379, 0.7385], ["O", 0.909, 0.9819, 0.7497], ["O", 0.0309, 0.0289, 0.6379], ["O", 0.2165, 0.8105, 0.7504], ["O", 0.4764, 0.5035, 0.9603], ["O", 0.5142, 0.9983, 0.9614], ["O", 0.2436, 0.9136, 0.9149], ["Zr", 0.4924, 0.6775, 0.6606], ["O", 0.8314, 0.3037, 0.7456], ["O", 0.02, 0.0073, 0.9628], ["Zr", 0.9338, 0.5766, 0.8332], ["O", 0.1975, 0.8395, 0.9644], ["Zr", 0.2924, 0.683, 0.8367], ["Zr", 0.1428, 0.9893, 0.8173], ["Zr", 0.3607, 0.844, 0.9377], ["O", 0.9667, 0.8476, 0.7932], ["O", 0.6781, 0.8089, 0.9613], ["O", 0.2298, 0.5546, 0.8005], ["O", 0.6552, 0.1224, 0.6891]]}, "structure_after_r2scan": {"lattice_angstrom": [[9.567, 5.524, 0.0], [-9.567, 5.524, 0.0], [0.0, 0.0, 46.907]], "sites_fractional": [["Ga", 0.9945, 0.4983, 0.5956], ["Ga", 0.1668, 0.833, 0.5917], ["Ga", 0.003, 0.0029, 0.5999], ["Ga", 0.1667, 0.3353, 0.5986], ["Ga", 0.3332, 0.6664, 0.5972], ["Ga", 0.332, 0.1625, 0.5999], ["Ga", 0.5001, 0.5005, 0.5987], ["Ga", 0.6681, 0.832, 0.597], ["Ga", 0.5072, 0.0, 0.5985], ["Ga", 0.6646, 0.3321, 0.5995], ["Ga", 0.8289, 0.6613, 0.6004], ["Ga", 0.8391, 0.1683, 0.5977], ["N", 0.1669, 0.6665, 0.5834], ["N", 0.3373, 0.9981, 0.5844], ["N", 0.1707, 0.1696, 0.585], ["N", 0.3334, 0.4998, 0.5845], ["N", 0.4999, 0.8323, 0.5841], ["N", 0.4976, 0.3315, 0.5855], ["N", 0.667, 0.6657, 0.5842], ["N", 0.8351, 0.9986, 0.5842], ["N", 0.6708, 0.1694, 0.5848], ["N", 0.8272, 0.4973, 0.584], ["N", 0.9974, 0.8309, 0.5857], ["N", 0.0018, 0.3347, 0.5834], ["Ga", 0.1671, 0.6656, 0.5418], ["Ga", 0.3357, 0.0017, 0.5424], ["Ga", 0.1677, 0.1676, 0.5435], ["Ga", 0.3334, 0.4992, 0.5431], ["Ga", 0.5002, 0.8336, 0.5428], ["Ga", 0.4997, 0.3333, 0.5437], ["Ga", 0.6666, 0.6663, 0.5431], ["Ga", 0.8337, 0.9999, 0.543], ["Ga", 0.6679, 0.1681, 0.5433], ["Ga", 0.8312, 0.4994, 0.5429], ["Ga", 0.9971, 0.8329, 0.543], ["Ga", 0.0004, 0.3329, 0.5425], ["N", 0.0, 0.5, 0.5291], ["N", 0.1667, 0.8333, 0.5291], ["N", 0.0, 0.0, 0.5291], ["N", 0.1667, 0.3333, 0.5291], ["N", 0.3333, 0.6667, 0.5291], ["N", 0.3333, 0.1667, 0.5291], ["N", 0.5, 0.5, 0.5291], ["N", 0.6667, 0.8333, 0.5291], ["N", 0.5, 0.0, 0.5291], ["N", 0.6667, 0.3333, 0.5291], ["N", 0.8333, 0.6667, 0.5291], ["N", 0.8333, 0.1667, 0.5291], ["Ga", 0.0, 0.5, 0.4874], ["Ga", 0.1667, 0.8333, 0.4874], ["Ga", 0.0, 0.0, 0.4874], ["Ga", 0.1667, 0.3333, 0.4874], ["Ga", 0.3333, 0.6667, 0.4874], ["Ga", 0.3333, 0.1667, 0.4874], ["Ga", 0.5, 0.5, 0.4874], ["Ga", 0.6667, 0.8333, 0.4874], ["Ga", 0.5, 0.0, 0.4874], ["Ga", 0.6667, 0.3333, 0.4874], ["Ga", 0.8333, 0.6667, 0.4874], ["Ga", 0.8333, 0.1667, 0.4874], ["N", 0.1667, 0.6667, 0.4738], ["N", 0.3333, 1.0, 0.4738], ["N", 0.1667, 0.1667, 0.4738], ["N", 0.3333, 0.5, 0.4738], ["N", 0.5, 0.8333, 0.4738], ["N", 0.5, 0.3333, 0.4738], ["N", 0.6667, 0.6667, 0.4738], ["N", 0.8333, 1.0, 0.4738], ["N", 0.6667, 0.1667, 0.4738], ["N", 0.8333, 0.5, 0.4738], ["N", 0.0, 0.8333, 0.4738], ["N", 1.0, 0.3333, 0.4738], ["Ga", 0.1667, 0.6667, 0.432], ["Ga", 0.3333, 1.0, 0.432], ["Ga", 0.1667, 0.1667, 0.432], ["Ga", 0.3333, 0.5, 0.432], ["Ga", 0.5, 0.8333, 0.432], ["Ga", 0.5, 0.3333, 0.432], ["Ga", 0.6667, 0.6667, 0.432], ["Ga", 0.8333, 1.0, 0.432], ["Ga", 0.6667, 0.1667, 0.432], ["Ga", 0.8333, 0.5, 0.432], ["Ga", 0.0, 0.8333, 0.432], ["Ga", 1.0, 0.3333, 0.432], ["N", 0.0, 0.5, 0.4184], ["N", 0.1667, 0.8333, 0.4184], ["N", 0.0, 0.0, 0.4184], ["N", 0.1667, 0.3333, 0.4184], ["N", 0.3333, 0.6667, 0.4184], ["N", 0.3333, 0.1667, 0.4184], ["N", 0.5, 0.5, 0.4184], ["N", 0.6667, 0.8333, 0.4184], ["N", 0.5, 0.0, 0.4184], ["N", 0.6667, 0.3333, 0.4184], ["N", 0.8333, 0.6667, 0.4184], ["N", 0.8333, 0.1667, 0.4184], ["Ga", 0.0, 0.5, 0.3767], ["Ga", 0.1667, 0.8333, 0.3767], ["Ga", 0.0, 0.0, 0.3767], ["Ga", 0.1667, 0.3333, 0.3767], ["Ga", 0.3333, 0.6667, 0.3767], ["Ga", 0.3333, 0.1667, 0.3767], ["Ga", 0.5, 0.5, 0.3767], ["Ga", 0.6667, 0.8333, 0.3767], ["Ga", 0.5, 0.0, 0.3767], ["Ga", 0.6667, 0.3333, 0.3767], ["Ga", 0.8333, 0.6667, 0.3767], ["Ga", 0.8333, 0.1667, 0.3767], ["N", 0.1667, 0.6667, 0.363], ["N", 0.3333, 1.0, 0.363], ["N", 0.1667, 0.1667, 0.363], ["N", 0.3333, 0.5, 0.363], ["N", 0.5, 0.8333, 0.363], ["N", 0.5, 0.3333, 0.363], ["N", 0.6667, 0.6667, 0.363], ["N", 0.8333, 1.0, 0.363], ["N", 0.6667, 0.1667, 0.363], ["N", 0.8333, 0.5, 0.363], ["N", 0.0, 0.8333, 0.363], ["N", 1.0, 0.3333, 0.363], ["H", 0.3333, 1.0, 0.3413], ["H", 0.1667, 0.1667, 0.3413], ["H", 0.3333, 0.5, 0.3413], ["H", 0.5, 0.8333, 0.3413], ["H", 0.6667, 0.6667, 0.3413], ["H", 0.6667, 0.1667, 0.3413], ["H", 0.8333, 0.5, 0.3413], ["H", 0.0, 0.8333, 0.3413], ["H", 1.0, 0.3333, 0.3413], ["Ga", 0.9967, 0.5007, 0.9997], ["Ga", 0.1699, 0.8331, 0.0031], ["Ga", 0.002, 0.0017, 0.0017], ["Ga", 0.1632, 0.3306, 0.0001], ["Ga", 0.3276, 0.663, 0.0008], ["Ga", 0.3344, 0.1693, 0.9984], ["Ga", 0.4981, 0.5014, 0.0001], ["Ga", 0.6681, 0.8322, 0.9995], ["Ga", 0.5013, 0.0008, 0.001], ["Ga", 0.6651, 0.3345, 0.9983], ["Ga", 0.8391, 0.6714, 1.0], ["Ga", 0.8345, 0.1681, 0.0011], ["N", 0.1634, 0.6637, 0.015], ["N", 0.3368, 0.0048, 0.0139], ["N", 0.1693, 0.1684, 0.0139], ["N", 0.3304, 0.4981, 0.0137], ["N", 0.4991, 0.8311, 0.0132], ["N", 0.5009, 0.3351, 0.013], ["N", 0.6686, 0.666, 0.0134], ["N", 0.8329, 0.9998, 0.0138], ["N", 0.6673, 0.1697, 0.0131], ["N", 0.829, 0.4996, 0.0135], ["N", 0.0033, 0.8362, 0.0148], ["N", 0.9993, 0.3351, 0.0139], ["Ga", 0.1659, 0.6655, 0.0559], ["Ga", 0.3342, 0.0017, 0.0554], ["Ga", 0.1679, 0.1674, 0.0553], ["Ga", 0.3328, 0.4995, 0.0553], ["Ga", 0.5, 0.8328, 0.0551], ["Ga", 0.5005, 0.3336, 0.0547], ["Ga", 0.6671, 0.6663, 0.055], ["Ga", 0.833, 0.9997, 0.0554], ["Ga", 0.6669, 0.1679, 0.0551], ["Ga", 0.8323, 0.4997, 0.055], ["Ga", 0.9999, 0.8334, 0.0559], ["Ga", 0.0004, 0.3341, 0.0553], ["N", 0.0, 0.5, 0.069], ["N", 0.1667, 0.8333, 0.069], ["N", 0.0, 0.0, 0.069], ["N", 0.1667, 0.3333, 0.069], ["N", 0.3333, 0.6667, 0.069], ["N", 0.3333, 0.1667, 0.069], ["N", 0.5, 0.5, 0.069], ["N", 0.6667, 0.8333, 0.069], ["N", 0.5, 0.0, 0.069], ["N", 0.6667, 0.3333, 0.069], ["N", 0.8333, 0.6667, 0.069], ["N", 0.8333, 0.1667, 0.069], ["Ga", 0.0, 0.5, 0.1107], ["Ga", 0.1667, 0.8333, 0.1107], ["Ga", 0.0, 0.0, 0.1107], ["Ga", 0.1667, 0.3333, 0.1107], ["Ga", 0.3333, 0.6667, 0.1107], ["Ga", 0.3333, 0.1667, 0.1107], ["Ga", 0.5, 0.5, 0.1107], ["Ga", 0.6667, 0.8333, 0.1107], ["Ga", 0.5, 0.0, 0.1107], ["Ga", 0.6667, 0.3333, 0.1107], ["Ga", 0.8333, 0.6667, 0.1107], ["Ga", 0.8333, 0.1667, 0.1107], ["N", 0.1667, 0.6667, 0.1244], ["N", 0.3333, 1.0, 0.1244], ["N", 0.1667, 0.1667, 0.1244], ["N", 0.3333, 0.5, 0.1244], ["N", 0.5, 0.8333, 0.1244], ["N", 0.5, 0.3333, 0.1244], ["N", 0.6667, 0.6667, 0.1244], ["N", 0.8333, 1.0, 0.1244], ["N", 0.6667, 0.1667, 0.1244], ["N", 0.8333, 0.5, 0.1244], ["N", 0.0, 0.8333, 0.1244], ["N", 1.0, 0.3333, 0.1244], ["Ga", 0.1667, 0.6667, 0.1661], ["Ga", 0.3333, 1.0, 0.1661], ["Ga", 0.1667, 0.1667, 0.1661], ["Ga", 0.3333, 0.5, 0.1661], ["Ga", 0.5, 0.8333, 0.1661], ["Ga", 0.5, 0.3333, 0.1661], ["Ga", 0.6667, 0.6667, 0.1661], ["Ga", 0.8333, 1.0, 0.1661], ["Ga", 0.6667, 0.1667, 0.1661], ["Ga", 0.8333, 0.5, 0.1661], ["Ga", 0.0, 0.8333, 0.1661], ["Ga", 1.0, 0.3333, 0.1661], ["N", 0.0, 0.5, 0.1798], ["N", 0.1667, 0.8333, 0.1798], ["N", 0.0, 0.0, 0.1798], ["N", 0.1667, 0.3333, 0.1798], ["N", 0.3333, 0.6667, 0.1798], ["N", 0.3333, 0.1667, 0.1798], ["N", 0.5, 0.5, 0.1798], ["N", 0.6667, 0.8333, 0.1798], ["N", 0.5, 0.0, 0.1798], ["N", 0.6667, 0.3333, 0.1798], ["N", 0.8333, 0.6667, 0.1798], ["N", 0.8333, 0.1667, 0.1798], ["Ga", 0.0, 0.5, 0.2215], ["Ga", 0.1667, 0.8333, 0.2215], ["Ga", 0.0, 0.0, 0.2215], ["Ga", 0.1667, 0.3333, 0.2215], ["Ga", 0.3333, 0.6667, 0.2215], ["Ga", 0.3333, 0.1667, 0.2215], ["Ga", 0.5, 0.5, 0.2215], ["Ga", 0.6667, 0.8333, 0.2215], ["Ga", 0.5, 0.0, 0.2215], ["Ga", 0.6667, 0.3333, 0.2215], ["Ga", 0.8333, 0.6667, 0.2215], ["Ga", 0.8333, 0.1667, 0.2215], ["N", 0.1667, 0.6667, 0.2351], ["N", 0.3333, 1.0, 0.2351], ["N", 0.1667, 0.1667, 0.2351], ["N", 0.3333, 0.5, 0.2351], ["N", 0.5, 0.8333, 0.2351], ["N", 0.5, 0.3333, 0.2351], ["N", 0.6667, 0.6667, 0.2351], ["N", 0.8333, 1.0, 0.2351], ["N", 0.6667, 0.1667, 0.2351], ["N", 0.8333, 0.5, 0.2351], ["N", 0.0, 0.8333, 0.2351], ["N", 1.0, 0.3333, 0.2351], ["H", 0.3333, 1.0, 0.2569], ["H", 0.1667, 0.1667, 0.2569], ["H", 0.3333, 0.5, 0.2569], ["H", 0.5, 0.8333, 0.2569], ["H", 0.6667, 0.6667, 0.2569], ["H", 0.6667, 0.1667, 0.2569], ["H", 0.8333, 0.5, 0.2569], ["H", 0.0, 0.8333, 0.2569], ["H", 1.0, 0.3333, 0.2569], ["O", 0.5499, 0.0194, 0.6371], ["Zr", 0.8837, 0.7637, 0.7497], ["O", 0.5985, 0.3735, 0.756], ["O", 0.3853, 0.4315, 0.732], ["O", 0.8296, 0.157, 0.9617], ["O", 0.3693, 0.8588, 0.8645], ["Ga", 0.0395, 0.17, 0.6563], ["O", 0.8837, 0.6961, 0.9612], ["O", 0.4436, 0.7377, 0.7343], ["O", 0.1312, 0.5527, 0.9106], ["Ga", 0.8124, 0.8197, 0.8161], ["Zr", 0.5533, 0.9726, 0.7198], ["O", 0.4807, 0.2295, 0.8979], ["O", 0.9868, 0.2662, 0.7929], ["O", 0.9432, 0.7126, 0.9078], ["Zr", 0.7373, 0.3536, 0.7783], ["Zr", 0.0365, 0.0441, 0.7149], ["O", 0.8646, 0.16, 0.6362], ["Ga", 0.4078, 0.5125, 0.8702], ["O", 0.9372, 0.476, 0.7983], ["Zr", 0.6108, 0.3435, 0.8534], ["O", 0.5024, 0.2885, 0.6898], ["O", 0.664, 0.5268, 0.9224], ["O", 0.6359, 0.3204, 0.6394], ["O", 0.6366, 0.732, 0.8034], ["O", 0.1706, 0.2247, 0.6892], ["O", 0.6878, 0.6774, 0.7445], ["O", 0.9994, 0.8481, 0.7161], ["O", 0.7867, 0.4782, 0.6947], ["O", 0.8973, 0.049, 0.6852], ["Zr", 0.9937, 0.401, 0.8828], ["O", 0.4752, 0.0926, 0.7399], ["O", 0.5045, 0.5182, 0.638], ["O", 0.054, 0.2217, 0.7389], ["O", 0.3047, 0.5722, 0.6893], ["O", 0.6574, 0.9768, 0.756], ["O", 0.3907, 0.4699, 0.9099], ["Zr", 0.927, 0.4617, 0.7155], ["O", 0.8202, 0.4273, 0.8653], ["Zr", 0.2627, 0.7165, 0.7141], ["Zr", 0.685, 0.1474, 0.9323], ["O", 0.5769, 0.5943, 0.6899], ["O", 0.8581, 0.7107, 0.8441], ["O", 0.2348, 0.4654, 0.8557], ["Ga", 0.5249, 0.6259, 0.7267], ["O", 0.0897, 0.626, 0.6904], ["Zr", 0.1389, 0.3388, 0.8194], ["O", 0.9732, 0.2617, 0.8495], ["O", 0.9111, 0.9608, 0.8456], ["O", 0.799, 0.0071, 0.8014], ["Zr", 0.7195, 0.0096, 0.6621], ["Zr", 0.8726, 0.1334, 0.7628], ["O", 0.02, 0.3673, 0.6907], ["Zr", 0.4824, 0.339, 0.933], ["Zr", 0.5654, 0.8752, 0.8814], ["Zr", 0.1893, 0.3797, 0.7153], ["O", 0.6576, 0.3307, 0.9567], ["O", 0.7794, 0.0586, 0.9122], ["Zr", 0.4442, 0.2757, 0.7296], ["O", 0.3531, 0.1946, 0.9594], ["Ga", 0.2962, 0.9884, 0.7539], ["O", 0.4567, 0.7433, 0.9185], ["O", 0.0819, 0.5742, 0.8564], ["Zr", 0.4962, 0.1412, 0.6614], ["Zr", 0.1107, 0.6147, 0.7765], ["O", 0.1332, 0.7317, 0.8138], ["Zr", 0.0528, 0.8647, 0.939], ["Zr", 0.6654, 0.4952, 0.6651], ["Zr", 0.3534, 0.0219, 0.8798], ["Zr", 0.2281, 0.4784, 0.9329], ["Zr", 0.8449, 0.5189, 0.9341], ["O", 0.0712, 0.2954, 0.9086], ["O", 0.1732, 0.9672, 0.8578], ["O", 0.321, 0.6537, 0.6367], ["O", 0.5106, 0.0013, 0.9074], ["O", 0.1359, 0.315, 0.9608], ["O", 0.9669, 0.4999, 0.9616], ["O", 0.3693, 0.9063, 0.6977], ["O", 0.4645, 0.6936, 0.8581], ["O", 0.147, 0.3471, 0.6381], ["O", 0.585, 0.8479, 0.6881], ["Ga", 0.6086, 0.8704, 0.7899], ["O", 0.7079, 0.439, 0.8175], ["O", 0.6468, 0.1702, 0.7962], ["O", 0.9281, 0.5889, 0.7511], ["O", 0.3114, 0.0224, 0.7939], ["O", 0.998, 0.5206, 0.6335], ["O", 0.4762, 0.136, 0.8436], ["O", 0.6766, 0.0201, 0.8544], ["O", 0.1766, 0.1806, 0.8158], ["O", 0.6491, 0.8288, 0.6362], ["O", 0.0034, 0.9839, 0.9094], ["O", 0.8259, 0.3368, 0.914], ["Zr", 0.8904, 0.8309, 0.8805], ["O", 0.24, 0.1045, 0.7372], ["Zr", 0.9667, 0.1275, 0.9336], ["O", 0.7956, 0.6295, 0.6383], ["Zr", 0.1284, 0.511, 0.6583], ["O", 0.4516, 0.8612, 0.8074], ["O", 0.6997, 0.7813, 0.8939], ["O", 0.5089, 0.4394, 0.8573], ["O", 0.2984, 0.6507, 0.9616], ["O", 0.3482, 0.1212, 0.637], ["Zr", 0.5905, 0.6703, 0.9318], ["Ga", 0.8428, 0.086, 0.8373], ["Ga", 0.4789, 0.0404, 0.8104], ["O", 0.1384, 0.5238, 0.7397], ["O", 0.9028, 0.9677, 0.7487], ["O", 0.0332, 0.0246, 0.6374], ["O", 0.2166, 0.7983, 0.7515], ["O", 0.4773, 0.5021, 0.9607], ["O", 0.5092, 0.9968, 0.9613], ["O", 0.2374, 0.911, 0.9146], ["Zr", 0.4918, 0.6705, 0.6611], ["O", 0.8305, 0.2916, 0.746], ["O", 0.0144, 0.0046, 0.9623], ["Zr", 0.9252, 0.5753, 0.833], ["O", 0.1914, 0.8379, 0.9642], ["Zr", 0.2821, 0.68, 0.838], ["Zr", 0.1405, 0.9875, 0.8173], ["Zr", 0.3543, 0.8433, 0.9378], ["O", 0.9644, 0.8458, 0.7931], ["O", 0.6749, 0.8091, 0.961], ["O", 0.2247, 0.5474, 0.8023], ["O", 0.6541, 0.1152, 0.689]]}, "definitions": "The barrier for holes is the channel's valence edge less the insulator's, and that for electrons is the insulator's conduction edge less the channel's. By our own rule, the glass's valence edge passes over one filled level for every 20 anions, which in oxides usually puts it 0.2 to 0.7 eV under the highest, and with nitrogen can put it further. Its conduction edge passes over up to as many empty levels that are spread over fewer than ten atoms.", "run_times": ["r²SCAN and HSE06 on the channel's crystal (4 atoms): 11 s on 16 vCPUs (Intel Xeon).", "melt, quench and vibrations of the glass with PET-MAD, 6 runs (116 atoms): 1,118 to 2,377 s each on 4 vCPUs (AMD EPYC, Intel Xeon).", "r²SCAN relaxation of the glass in the DFT code, 6 runs (116 atoms): 289 to 874 s each on 16 vCPUs (AMD EPYC, Intel Xeon).", "levels of the glass in the DFT code, once with HSE06 and twice with dielectric-dependent PBE0, 6 runs (116 atoms): 383 to 644 s each on 16 vCPUs (AMD EPYC, Intel Xeon).", "melt and quench of the insulator on the channel with PET-MAD, 10 runs (293 atoms): 792 to 1,807 s each on 16 vCPUs (AMD EPYC, Intel Xeon).", "r²SCAN relaxation of the stack in the DFT code, 10 runs (383 atoms): 392 to 703 s each on 16 vCPUs (AMD EPYC, Intel Xeon)."]}